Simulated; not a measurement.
{"material": "amorphous SiO₂/largely crystalline HfO₂ with an oxide layer of 75% Po and 25% Ta", "family": "dipole layers between amorphous silica and largely crystalline hafnia", "design": {"dopant": "Po", "codopant": "Ta", "share": 25}, "added_cations_1e14_per_cm2": {"Po": 5.44, "Ta": 1.81}, "method": "Learned potentials made this structure. NEP89 quenched the two films, and PET-MAD relaxed them, and then, with every mass set to 25 u, melted the middle of the stack at 5000 K, held it at 3200 K for 4.5 ps, cooled it to 1400 K in 9 ps and then to 100 K, and relaxed it. r²SCAN at 500 eV (PAW, Γ point, dipole correction) then relaxed it for up to 12 steps, towards 0.12 eV/Å. Atoms tagged 0 stayed where the potentials put them, and those tagged 2 moved as one body. The undoped stacks' and crystalline oxides' values were calculated beforehand in the DFT code, with the same PAW files. A threshold shift is the vacuum step of a blank, which is the same stack with a layer of HfO₂, less this stack's.", "check_against_measurements": "This method missed its check: for six elements, differences between mean shifts were 0.32 V off, where 0.25 was allowed and predicting no change gives 0.44. That supports a large change's direction, and not its size. The other quantities are unchecked. No measured shift was compared for Po.", "limits": "There is no silicon channel, gate metal or fixed charge, and the layer was put at the interface by hand. The potentials have no explicit long-range electrostatics. PET-MAD's energies favour large dipoles more than r²SCAN's do, so it probably exaggerates differences between layers. The slab's free faces can set its gap. The melt's height is fixed by an assumed volume for each oxide, which the added thickness mostly repeats.", "note": "This is one small glass. Its step scatters from glass to glass by 0.6 to 1.2 V, depending on the layer, so only the mean of many is a prediction. A state's shares are as the DFT code divides it among the atoms, and another division would give other shares.", "zero_of_the_shifts": "The blank only adds HfO₂ to HfO₂, which should shift nothing, yet its vacuum step lies 0.26 ± 0.05 V from that of the stack with no layer, for an unknown cause. So the zero of these shifts is unsure by about that much, and those from the blank were mostly more negative than the measured ones.", "threshold_shift_of_all_cells_V": {"mean": -0.857, "standard_error": 0.063, "cells": 126, "mean_from_the_stack_with_no_layer": -0.587}, "r2SCAN": {"vacuum_step_hafnia_less_silica_eV": -0.688, "slab_gap_eV": 3.055, "highest_filled_state_shares": {"Si": 0.0, "O": 0.95, "Hf": 0.05, "Po": 0.0, "Ta": 0.0}, "lowest_empty_state_shares": {"Si": 0.02, "O": 0.49, "Hf": 0.02, "Po": 0.46, "Ta": 0.01}, "threshold_shift_V": -0.928, "largest_force_left_eV_per_angstrom": 0.125, "dopants": {"Po": {"effective_coordination_number": 3.59, "oxygen_bond_angstrom": 2.079, "share_of_its_oxygens_on_Si": 0.43, "share_of_its_oxygens_on_Hf": 0.43}, "Ta": {"effective_coordination_number": 4.74, "oxygen_bond_angstrom": 1.921, "share_of_its_oxygens_on_Si": 0.2, "share_of_its_oxygens_on_Hf": 0.6}}, "Si_O_Si_bridges": 42, "oxygens_on_one_Si": 13, "O_O_bonds": 0}, "structure_from_the_learned_potentials": {"cell_angstrom": [10.5, 10.5, 30.0], "elements": "Si O Si O O O O O O Si O O O O Si Si O Si O Si O O O O Si O Si Si O O Si O O Si Si Si O O O Si O Si O O O Si Si Si Si O O O O O O O O O O O Si Si O O Si O O Si O O O O Hf O O O O O O O O O O O Hf Hf Hf O Hf O O O O O Hf Hf O O Hf O Hf O O O Hf O O O O Hf Hf O O Hf O O O O Hf Hf O O Hf Hf O O Hf O O Hf O O O Hf Hf O O O Hf O Hf O Hf O O Po O O O O O Ta O O O Po O Po Po O Po O Ta O O O Po O O", "tags": "1110101011001010111000011000011000001001101011011110011011100010000111001111212221121112122211122121222212112221222121112112111221111221122122221111111111111111111111111", "positions_angstrom": [[2.605, 8.834, 11.739], [0.334, 1.2, 10.855], [0.958, 0.939, 12.365], [9.895, 1.526, 6.41], [2.834, 9.301, 15.078], [2.95, 8.216, 5.688], [3.63, 9.167, 17.471], [3.954, 6.67, 9.112], [8.193, 5.53, 13.31], [9.824, 2.208, 14.506], [7.539, 0.433, 5.641], [5.524, 9.154, 5.612], [1.53, 9.914, 12.331], [8.316, 4.594, 8.053], [5.638, 6.542, 15.418], [4.426, 3.384, 8.935], [2.111, 2.012, 12.721], [7.149, 4.933, 9.13], [2.4, 2.621, 10.367], [0.412, 2.685, 6.953], [1.203, 8.597, 7.599], [1.874, 0.763, 8.577], [1.94, 2.366, 6.536], [7.152, 6.59, 9.383], [7.016, 7.948, 10.27], [10.326, 4.081, 6.388], [7.068, 9.426, 6.083], [8.041, 10.284, 8.682], [0.317, 2.795, 8.581], [7.336, 7.643, 11.835], [8.4, 7.127, 15.841], [9.375, 7.399, 7.633], [2.1, 6.208, 7.182], [9.219, 7.242, 6.016], [4.06, 9.236, 6.342], [2.875, 1.327, 7.387], [10.424, 0.953, 13.625], [3.12, 4.274, 8.607], [8.546, 5.795, 5.69], [7.392, 6.926, 13.268], [6.789, 1.562, 11.869], [1.636, 7.568, 6.409], [8.532, 1.651, 15.347], [5.764, 4.244, 8.582], [7.448, 4.236, 10.547], [3.416, 2.326, 11.675], [8.265, 1.59, 6.518], [4.122, 8.255, 9.328], [0.691, 6.808, 10.818], [4.712, 3.126, 10.56], [7.762, 9.432, 10.067], [0.289, 7.352, 5.483], [3.415, 0.221, 6.343], [1.747, 7.453, 11.886], [2.908, 8.94, 10.133], [9.588, 9.929, 8.347], [2.056, 6.807, 14.929], [5.473, 8.44, 10.186], [5.912, 6.474, 13.8], [7.849, 1.303, 8.097], [10.303, 8.498, 8.396], [2.657, 5.803, 8.656], [1.478, 5.91, 9.734], [7.112, 9.356, 7.715], [8.732, 4.411, 6.509], [4.313, 8.902, 7.893], [8.168, 8.371, 5.481], [1.184, 1.851, 9.616], [5.394, 0.242, 14.139], [10.452, 7.984, 9.939], [4.19, 2.051, 8.033], [7.878, 3.098, 6.017], [4.623, 10.116, 15.865], [3.995, 0.792, 11.435], [1.146, 8.003, 16.907], [9.696, 6.205, 15.581], [0.5, 4.286, 24.518], [3.918, 0.833, 20.96], [4.002, 4.287, 24.518], [0.501, 9.536, 24.518], [9.253, 1.877, 22.509], [5.682, 3.377, 18.659], [2.901, 6.403, 18.373], [7.502, 9.535, 24.517], [3.682, 10.106, 19.231], [5.674, 2.113, 20.361], [4.028, 4.635, 18.95], [4.003, 9.535, 24.518], [2.159, 6.998, 20.246], [5.752, 9.852, 22.698], [5.75, 1.879, 22.509], [9.253, 9.852, 22.697], [7.531, 5.829, 20.829], [5.43, 8.827, 19.481], [3.168, 7.339, 16.564], [2.251, 8.385, 24.089], [3.998, 7.095, 24.456], [5.777, 2.861, 15.779], [9.253, 3.136, 24.091], [3.578, 1.282, 16.134], [4.002, 5.72, 22.988], [7.504, 4.286, 24.519], [7.504, 7.094, 24.459], [4.003, 1.845, 24.465], [9.322, 6.883, 20.325], [2.252, 4.604, 22.7], [10.19, 5.901, 11.678], [4.437, 5.633, 15.997], [9.253, 4.6, 22.696], [5.752, 3.135, 24.092], [9.253, 8.384, 24.089], [7.384, 0.498, 20.781], [0.502, 7.094, 24.462], [4.003, 0.473, 22.993], [2.246, 7.131, 22.504], [10.338, 2.676, 18.975], [0.503, 1.845, 24.464], [3.041, 3.755, 17.356], [7.398, 4.493, 18.951], [7.077, 9.999, 18.902], [2.254, 1.883, 22.51], [4.022, 6.088, 20.753], [9.14, 1.542, 20.177], [2.252, 3.137, 24.093], [0.482, 1.025, 20.93], [9.349, 5.395, 18.887], [2.155, 2.158, 20.384], [5.753, 4.603, 22.7], [5.753, 7.128, 22.506], [5.934, 7.158, 20.357], [5.42, 0.74, 18.983], [7.792, 8.176, 19.827], [5.817, 5.861, 18.842], [7.503, 0.47, 22.991], [0.501, 5.722, 22.988], [3.99, 3.306, 20.496], [0.312, 7.888, 19.318], [7.502, 1.844, 24.46], [0.503, 0.472, 22.992], [9.363, 10.212, 19.074], [7.504, 5.719, 22.989], [9.255, 7.128, 22.506], [5.752, 8.385, 24.088], [2.253, 9.856, 22.701], [0.097, 10.19, 16.392], [3.741, 3.161, 15.515], [4.295, 3.103, 12.877], [7.632, 3.092, 20.376], [2.353, 1.032, 18.856], [7.88, 1.402, 18.376], [7.054, 6.29, 16.201], [10.207, 9.088, 17.805], [8.02, 3.667, 17.231], [3.981, 8.8, 12.548], [2.734, 8.793, 20.317], [5.536, 10.249, 12.237], [8.052, 7.908, 14.414], [1.009, 8.625, 14.857], [10.166, 5.08, 13.682], [5.072, 8.014, 15.773], [6.327, 3.447, 12.136], [0.295, 3.183, 15.367], [7.256, 2.012, 16.667], [8.687, 8.191, 17.059], [9.257, 3.237, 13.326], [0.527, 5.988, 20.97], [0.504, 4.23, 17.944], [6.458, 0.074, 16.801], [1.874, 4.159, 19.536]]}, "structure_after_r2SCAN": {"cell_angstrom": [10.5, 10.5, 30.0], "elements": "Si O Si O O O O O O Si O O O O Si Si O Si O Si O O O O Si O Si Si O O Si O O Si Si Si O O O Si O Si O O O Si Si Si Si O O O O O O O O O O O Si Si O O Si O O Si O O O O Hf O O O O O O O O O O O Hf Hf Hf O Hf O O O O O Hf Hf O O Hf O Hf O O O Hf O O O O Hf Hf O O Hf O O O O Hf Hf O O Hf Hf O O Hf O O Hf O O O Hf Hf O O O Hf O Hf O Hf O O Po O O O O O Ta O O O Po O Po Po O Po O Ta O O O Po O O", "tags": "1110101011001010111000011000011000001001101011011110011011100010000111001111212221121112122211122121222212112221222121112112111221111221122122221111111111111111111111111", "positions_angstrom": [[2.524, 8.822, 11.746], [0.241, 1.207, 10.801], [0.807, 0.9, 12.316], [9.895, 1.526, 6.41], [2.243, 8.98, 14.761], [2.95, 8.216, 5.688], [3.105, 8.906, 17.146], [3.954, 6.67, 9.112], [7.934, 5.438, 13.073], [9.393, 2.061, 14.376], [7.539, 0.433, 5.641], [5.524, 9.154, 5.612], [1.386, 9.888, 12.239], [8.316, 4.594, 8.053], [5.035, 6.346, 15.036], [4.426, 3.384, 8.935], [1.982, 1.941, 12.722], [7.145, 4.931, 9.128], [2.322, 2.642, 10.39], [0.412, 2.685, 6.953], [1.203, 8.597, 7.599], [1.874, 0.763, 8.577], [1.94, 2.366, 6.536], [7.114, 6.599, 9.353], [6.964, 7.969, 10.213], [10.326, 4.081, 6.388], [7.068, 9.426, 6.083], [8.041, 10.284, 8.682], [0.317, 2.795, 8.581], [7.205, 7.672, 11.79], [7.808, 6.775, 15.757], [9.375, 7.399, 7.633], [2.1, 6.208, 7.182], [9.219, 7.242, 6.016], [4.06, 9.236, 6.342], [2.875, 1.327, 7.387], [10.187, 0.88, 13.509], [3.12, 4.274, 8.607], [8.546, 5.795, 5.69], [7.085, 6.795, 13.117], [6.718, 1.53, 11.819], [1.636, 7.568, 6.409], [8.017, 1.487, 15.057], [5.764, 4.244, 8.582], [7.416, 4.238, 10.552], [3.322, 2.289, 11.67], [8.265, 1.59, 6.518], [4.078, 8.261, 9.322], [0.658, 6.777, 10.824], [4.678, 3.095, 10.538], [7.74, 9.445, 10.065], [0.289, 7.352, 5.483], [3.415, 0.221, 6.343], [1.712, 7.424, 11.884], [2.864, 8.922, 10.137], [9.588, 9.929, 8.347], [1.092, 6.619, 14.713], [5.433, 8.484, 10.157], [5.565, 6.302, 13.47], [7.849, 1.303, 8.097], [10.303, 8.498, 8.396], [2.657, 5.803, 8.656], [1.474, 5.895, 9.74], [7.112, 9.356, 7.715], [8.732, 4.411, 6.509], [4.313, 8.902, 7.893], [8.168, 8.371, 5.481], [1.152, 1.844, 9.604], [5.174, 0.259, 14.065], [10.438, 7.966, 9.935], [4.19, 2.051, 8.033], [7.878, 3.098, 6.017], [4.06, 9.872, 15.542], [3.909, 0.772, 11.382], [0.55, 8.029, 16.685], [9.036, 5.753, 15.572], [-0.404, 4.08, 24.196], [3.017, 0.604, 20.608], [3.098, 4.081, 24.197], [-0.402, 9.33, 24.197], [8.35, 1.671, 22.187], [4.857, 3.21, 18.415], [2.111, 6.217, 17.997], [6.598, 9.328, 24.196], [2.835, 9.906, 18.886], [4.791, 1.905, 20.049], [3.181, 4.425, 18.646], [3.099, 9.329, 24.197], [1.297, 6.764, 19.92], [4.849, 9.646, 22.377], [4.846, 1.673, 22.188], [8.349, 9.646, 22.376], [6.651, 5.618, 20.501], [4.577, 8.711, 19.374], [2.483, 7.131, 16.209], [1.347, 8.179, 23.768], [3.095, 6.889, 24.134], [5.17, 2.649, 15.601], [8.349, 2.929, 23.77], [2.955, 1.002, 15.727], [3.098, 5.514, 22.667], [6.6, 4.08, 24.198], [6.6, 6.888, 24.137], [3.1, 1.639, 24.144], [8.436, 6.684, 20.03], [1.348, 4.398, 22.378], [10.147, 5.902, 11.71], [3.746, 5.474, 15.442], [8.349, 4.393, 22.374], [4.848, 2.929, 23.77], [8.349, 8.178, 23.768], [6.494, 0.316, 20.486], [-0.402, 6.887, 24.141], [3.1, 0.267, 22.671], [1.342, 6.925, 22.183], [9.488, 2.496, 18.784], [-0.401, 1.638, 24.143], [2.467, 3.55, 16.985], [6.535, 4.298, 18.68], [6.221, 9.798, 18.659], [1.35, 1.676, 22.189], [3.145, 5.879, 20.433], [8.268, 1.366, 19.942], [1.348, 2.931, 23.772], [-0.387, 0.789, 20.618], [8.459, 5.229, 18.564], [1.267, 1.928, 20.036], [4.85, 4.397, 22.379], [4.849, 6.922, 22.185], [5.045, 6.955, 20.053], [4.561, 0.57, 18.615], [6.911, 7.962, 19.515], [4.958, 5.699, 18.5], [6.6, 0.264, 22.67], [-0.402, 5.516, 22.667], [3.092, 3.069, 20.172], [-0.532, 7.652, 19.011], [6.598, 1.638, 24.139], [-0.4, 0.266, 22.67], [8.529, 10.007, 18.813], [6.6, 5.513, 22.668], [8.352, 6.922, 22.185], [4.848, 8.179, 23.767], [1.349, 9.65, 22.38], [-0.738, 10.007, 16.081], [3.158, 2.909, 15.219], [4.17, 3.083, 12.842], [6.771, 2.909, 20.101], [1.45, 0.788, 18.493], [7.065, 1.213, 18.14], [6.374, 6.037, 15.946], [9.47, 8.939, 17.605], [7.354, 3.416, 16.996], [3.898, 8.838, 12.562], [1.818, 8.573, 19.892], [5.454, 10.264, 12.199], [7.676, 7.674, 14.363], [0.313, 8.636, 14.688], [9.862, 5.005, 13.65], [4.48, 7.816, 15.369], [6.255, 3.412, 12.075], [-0.198, 2.947, 15.386], [6.658, 1.752, 16.364], [8.056, 7.865, 16.934], [8.958, 3.144, 13.208], [-0.362, 5.762, 20.635], [-0.474, 4.012, 17.649], [5.839, -0.22, 16.567], [1.033, 3.956, 19.114]]}, "run_times": ["melt and quench of 2 cells with the learned potential PET-MAD, 64 runs (169 atoms): 2,143 to 4,948 s each on 4 vCPUs (AMD EPYC, Intel Xeon).", "r²SCAN relaxation, 128 runs (169 atoms): 543 to 2,041 s each on 16 vCPUs (AMD EPYC, Intel Xeon).", "HSE06 single point, 4 runs (169 atoms): 779 to 1,603 s each on 16 vCPUs (AMD EPYC)."]}